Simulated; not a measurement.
{"formula": "Rb2RuBr2Cl4", "space_group": "I4/mmm", "property": "band gap", "method": {"name": "HSE06, without phonons or spin–orbit coupling", "program": "dft", "known_error": "In our one test on a magnet of a 4d or 5d metal HSE06's gap was about 2 eV wider than the measured one, and in 44 magnetic insulators of 3d metals it missed by 0.7 eV on average."}, "notes": ["Whether the gap is direct is judged in the zone of the magnetic cell, which is twice as large as the crystal's primitive cell and folds its bands.", "The remaining notes are on the crystal's structure and ground state.", "r²SCAN+rVV10 can choose the wrong magnetic order, or give one to a crystal that really has none."], "caution": "The crystal's structure or ground state is in some doubt; see the notes after the results.", "structure": {"cell": {"a": 7.066, "c": 10.043}, "sites": [["Rb", "4d", 0, 0.5, 0.25], ["Ru", "2a", 0, 0, 0], ["Br", "4e", 0, 0, 0.2488], ["Cl", "8h", 0.2335, 0.2335, 0]], "relaxed_in": "r²SCAN+rVV10", "starting_structure": "a calculated one from the Alexandria database"}, "values": {"band_gap_eV": 1.59, "gap_type": "indirect", "least_direct_gap_eV": 1.65}, "ground_state": {"method": "r²SCAN+rVV10", "program": "dft", "energy_above_hull_meV_per_atom": 3, "band_gap_eV": 0.28, "magnetic_order": "antiferromagnetic"}, "notes_on_the_results": {"notes": ["The remaining notes are on the crystal's structure and ground state.", "The ground state leaves out spin–orbit coupling, which is strong on Ru, and can change or remove the moments, and with them the order and any gap."]}, "run_times": {"this_property": ["HSE06 single point with band energies (18 atoms, 15 k-points, bands at 7 k-points, spin-polarised): 40 s on 16 vCPUs (Intel Xeon)."]}}